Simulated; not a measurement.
{"formula": "MoI2", "space_group": "Cmce", "property": "relaxed structure and ground state", "method": {"name": "rev-vdW-DF2", "program": "VASP 6.6.1", "in_general": "The crystal is relaxed with density functional theory in VASP, a plane-wave PAW code, using rev-vdW-DF2, a nonlocal van der Waals functional, with spin. DFT starts from a learned potential's guess (PET-MAD or PET-OMat) where that lies near the starting structure, and from the starting structure too where the guess goes far. A few collinear magnetic orders are tried wherever a moment survives, and the relaxation keeps the starting symmetry unless such an order lowers it. All this is at 0 K, for perfectly ordered crystals, without zero-point energy, spin–orbit coupling or a Hubbard U. VASP gives the energies, forces and stresses, and our own optimiser moves the atoms and the cell, with the stress corrected for the finite cutoff.", "caveats": ["Spin–orbit coupling, which is left out, may narrow this gap. In our tests on 207 iodides, pooled over methods from PBE and r²SCAN to hybrids and G₀W₀, it took 0.2 eV off the gap in the median, and up to 0.5."]}, "structure": {"cell": {"a": 15.805, "b": 12.608, "c": 12.602}, "sites": [["Mo", "8d", 0.119, 0, 0], ["Mo", "8f", 0, 0.065, 0.1351], ["Mo", "8f", 0, 0.1352, 0.9353], ["I", "8d", 0.2979, 0, 0], ["I", "8f", 0, 0.1504, 0.3497], ["I", "16g", 0.1241, 0.0739, 0.7907], ["I", "16g", 0.1248, 0.209, 0.0739]], "relaxed_in": "rev-vdW-DF2", "starting_structure": "a measured one from the Crystallography Open Database", "before_relaxation": {"space_group": "Cmce", "cell": {"a": 15.803, "b": 12.562, "c": 12.562}, "sites": [["Mo", "8d", 0.1193, 0, 0], ["Mo", "8f", 0, 0.0654, 0.1356], ["Mo", "8f", 0, 0.1357, 0.9347], ["I", "8d", 0.2968, 0, 0], ["I", "8f", 0, 0.1505, 0.3492], ["I", "16g", 0.1233, 0.0736, 0.7915], ["I", "16g", 0.1237, 0.2086, 0.0733]]}}, "values": {"volume_Å3_per_atom": 34.88, "density_g_per_cm3": 5.55, "formation_energy_eV_per_atom": -0.349, "band_gap_eV": 1.6, "least_direct_gap_eV": 1.62, "magnetic_order": "none"}, "measured": ["Measured at an unlisted temperature: a = 15.803 Å, b = 12.562 Å and c = 12.562 Å (Zhurnal Neorganicheskoi Khimii 26, 1964, 1981; COD 1529547). The relaxed volume is 0.7% larger. In the measured cell, the relaxed fractional coordinates put every atom within 0.02 Å of its measured place."], "notes_on_the_results": {"notes": ["Relaxed MoI₂: space group Cmce, 36 atoms in the primitive cell, 34.88 Å³ per atom, 5.55 g/cm³", "Neighbours: Mo1, Mo2 and Mo3 have 4 Mo at 2.67 Å and 5 I at 2.79 to 2.91 Å. I1 has 1 Mo at 2.83 Å. I2 has 2 Mo at 2.91 Å (133° apart). I3 and I4 have 3 Mo at 2.79 to 2.80 Å.", "The strongest bonds, judged by their lengths, form layers, and the shortest contact between those is I–I at 3.98 Å.", "DFT ends in this structure both from the starting structure and from a learned potential's guess.", "Formation energy: −0.349 eV per atom, from bcc Mo (space group Im-3m) and solid I₂ (space group Cmce).", "Magnetism: no moments survive from a start with parallel spins.", "Band gap (rev-vdW-DF2): 1.60 eV, indirect, from a point near k = (0, 0.5, 0.33) to the zone-boundary point k = (0.5, 0.5, 0.5). At their nearest, the two edges' k-points lie 0.22 Å⁻¹ apart. The least direct gap is 1.62 eV, at a point near k = (0, 0.5, 0.39). Spin–orbit coupling, which is left out, may narrow this gap. In our tests on 207 iodides, pooled over methods from PBE and r²SCAN to hybrids and G₀W₀, it took 0.2 eV off the gap in the median, and up to 0.5. Here k is in the reciprocal axes of the conventional cell."]}, "run_times": {"this_calculation": ["The learned potential PET-MAD, first guess at the structure, which DFT may not use (36 atoms): 13 s on 4 vCPUs (Intel Xeon).", "VASP, rev-vdW-DF2 single point, 2 runs (36 atoms, 4 k-points, spin-polarised, light settings): 5.0 to 6.2 min each on 32 vCPUs.", "The learned potential PET-OMat, finite-difference Hessian to precondition DFT's relaxation, 3 runs (36 atoms): 9 to 10 s each on 4 vCPUs, summing to 29 s.", "VASP, rev-vdW-DF2 relaxation, 3 runs (36 atoms): from 6.8 min (4 k-points, 3 steps) to 21 min (4 k-points, 6 steps) on 32 vCPUs, summing to 43 min.", "VASP, rev-vdW-DF2 single point with band energies (36 atoms, 8 k-points, bands at 47 k-points): 16 min on 32 vCPUs (AMD EPYC).", "Together these used 38 vCPU-hours."]}}